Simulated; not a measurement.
{"formula": "KHF2", "space_group": "I4/mcm", "property": "point defect", "of": {"defect": "interstitial H"}, "method": {"name": "r²SCAN supercell at one k-point, searched from several starting structures in PBEsol, relaxed in VASP, given its energies by single points in our DFT code, corrected for its size, and set against HSE06's band edges", "program": "VASP 6.6.1 for the supercells' structures, with our DFT code for their energies, our DFT code for the band edges and the permittivity, and pydefect 0.10.1 for the correction", "known_error": "Hydrogen's levels were 0.07 eV from measured ones on average in eight semiconductors, though in wide gaps it came out deep where a shallow state is also seen; formation energies were 0.5 eV off for Schottky and Frenkel pairs, nearly all in halides, and a like calculation of neutral oxygen vacancies was 0.8 eV off. All those tests but the oxygen vacancies' had VASP's energies for the supercells, and not our DFT code's. The cells weren't relaxed again in our DFT code, which would usually change the energies only slightly."}, "notes": ["Charges from +1 to −1 were calculated, in a supercell of 64 atoms whose images lie 10.4 Å apart. There, at one mean-value k-point, away from Γ, VASP relaxed nine defect structures with PBEsol, and then, with r²SCAN, the best at each charge that the defect held. A relaxation stops, often at its first step in the second functional, once it is predicted to gain under 4 meV more in the first or 8 meV in the second, and that gain is counted. One that runs out of steps may have up to 50 meV left. The size correction (after Kumagai and Oba) uses a static permittivity of 4.5 to 6.9 by axis.", "Only its likeliest places were calculated, so a lower one may have been missed. Only the nearest neighbours are listed, so longer bonds may be left out. HSE06 often makes so wide a gap too narrow, by a few tenths of an eV or, in the widest, by over 2 eV, so levels may lie further from one edge or both than is given, and one just inside the true gap may be missed. The edges' error also passes into the formation energies of charged states, and of those with a shallow or localised carrier.", "The remaining notes are on the crystal's structure and ground state.", "The gap of a halide in r²SCAN is typically 25 to 35% too narrow, by our tests."], "structure": {"cell": {"a": 5.615, "c": 6.731}, "sites": [["K", "4a", 0, 0, 0.25], ["H", "4d", 0, 0.5, 0], ["F", "8h", 0.1434, 0.6434, 0]], "relaxed_in": "r²SCAN", "starting_structure": "a measured one from the Crystallography Open Database"}, "values": {"host_band_gap_eV": 9.4, "stable_charges": [1, -1], "transition_levels": [{"charges": "+1/-1", "above_valence_band_eV": 6.08, "below_conduction_band_eV": 3.32}], "formation_energy_with_fermi_level_at_valence_band_top_eV": {"+1": -3.69, "0": 3.33, "-1": 8.47}, "formation_energy_with_fermi_level_in_mid_gap_eV": 1.01, "growth_for_these_energies": {"favours_the_defect": "most", "chemical_potentials_from_elements_at_0_K_eV": {"H": -0.71}, "in_equilibrium_with": ["H₂ gas at 1000 K and 1 bar"]}, "opposite_growth": {"chemical_potentials_from_elements_at_0_K_eV": {"H": -2.76}, "in_equilibrium_with": ["F₂ gas at 1000 K and 1 bar", "solid KF from the Materials Project"], "adds_to_formation_energy_eV": 2.05}}, "ground_state": {"method": "r²SCAN", "program": "our DFT code", "energy_above_hull_meV_per_atom": 0, "magnetic_order": "none"}, "notes_on_the_results": {"notes": ["Aligned by the mean electrostatic potential, HSE06's valence-band top lies 1.09 eV below r²SCAN's, and its conduction-band bottom 0.31 eV above r²SCAN's, whose gap is 7.99 eV with the supercell's settings. Unless it is said below, a deep level stays put while those edges move, so its depth changes by that edge's shift.", "The formation energies and levels are from single points in our DFT code with r²SCAN, at the same k-point, on the structures that VASP relaxed: the perfect cell's and the defect's at charges of +1, 0 and −1. The elements' energies are our DFT code's too, as the chemical potentials are. The structures, the spins and the orbitals that decide which states count are VASP's. So are r²SCAN's own gap and band edges above.", "The level (+1/−1) takes more than one electron at once (negative U), and there the charge 0 lies 0.93 eV higher.", "At a charge of +1, it has 2 F at 1.14 Å. At a charge of −1, it has 1 H at 0.75 Å, and one H atom has moved 1.1 Å towards it.", "F₂ and H₂ are taken as no richer than at 1000 K and 1 bar, and all else is at 0 K. Steam and hydrogen's other gaseous compounds are counted only as solids at 0 K, so in a crystal that hydrogen reduces easily the true formation energy is higher. With the Fermi level less than 3.69 eV above the valence-band top, or less than 0.92 eV below the conduction-band bottom, its energy is below zero, so it would form until it had pushed the Fermi level back."]}, "run_times": {"this_property": ["Our DFT code, r²SCAN single point (8 atoms, 5×5×5 k-mesh): 5 s on 4 vCPUs (AMD EPYC).", "Our DFT code, HSE06 single point with band energies, 2 runs (8 atoms, 75 k-points): 11 s (bands at 1 k-point) and 13 s (bands at 2 k-points) on 16 vCPUs (AMD EPYC).", "Our DFT code, r²SCAN single point with band energies (8 atoms, 6×6×6 k-mesh, bands at 4 k-points): 6 s on 4 vCPUs (AMD EPYC).", "Our DFT code, r²SCAN DFPT Γ-point phonons, permittivity and Born charges with their ground state (8 atoms, 5×5×5 k-mesh, further k-points of its own for the field's response): 14 s on 16 vCPUs (AMD EPYC).", "pydefect, finite-size charge corrections, 9 runs: 2 to 3 s each on 4 vCPUs (AMD EPYC), summing to 20 s.", "Our DFT code, r²SCAN single point, 4 runs (1 k-point): from 26 s (65 atoms, charged cell) to 40 s (65 atoms, spin-polarised) on 4 vCPUs (Intel Xeon), summing to 2.1 min.", "Its runs, timed or not, include those on the perfect crystal, and any on an element, but not those behind its hull of competing phases."]}}